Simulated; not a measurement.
{"film": "amorphous In–Ga–Zn oxide (In:Ga:Zn = 1:2:1)", "defect": "an oxygen vacancy", "method": "Plane-wave PAW DFT in VASP 6.6.1, with the potentials In_d, Ga_d_GW, Zn, O and H, at 450 eV, in a periodic amorphous cell of about 72 metal atoms, made self-consistent at the one k-point (¼, ¼, ¼). Each run begins with a rough one in PBEsol, which in a charged cell gives a BRMIX warning, as it starts from neutral atoms. Every run is a single point at a structure that r²SCAN relaxed in our DFT code, in a cell that a learned potential had quenched. A defect's structure is a minimum from a search about one site. It needn't be the lowest there, nor its charge the stable one. The cell has one defect for about 100 O, and a uniform background cancels any charge. Its O are matched to the perfect film's by the least movement, which also names any vacant site, and a distance from the defect is from the nearest of that site and its H. r²SCAN and LAK are meta-GGAs, and HSE06 is a screened hybrid. A quadrupole coupling, as NMR sees it, is C_Q = eQV_zz/h, where V_zz is the largest principal value in size of the electric field gradient at the nucleus, with the atoms at rest and no spin. η is that tensor's asymmetry, from 0 to 1, and near 1 the sign of C_Q means little. Q is 2.85783 for ²H, −25.58 for ¹⁷O, 772 for ¹¹⁵In, 107 for ⁷¹Ga and 122 for ⁶⁷Zn, in mb (Pyykkö, Mol. Phys. 116, 1328, 2018), the last good to 8%. The cores are frozen, so their polarisation is left out. The atoms described are any H, any hydroxyl's O, the nearest metal to any H on metal and, where electrons are trapped, the nearby metal or pair of metals whose spheres gain most s electrons in r²SCAN. Beside an H, those must also match the metals that hold the electrons in our DFT code. If that leaves no O or no metal, the most changed one is added, which is that within 4 Å whose 1s level the defect moves most, up or down. In, Ga and Zn count as bonded to O within 2.65, 2.35 and 2.5 Å, and to H within 2.45, 2.2 and 2.25, and H to O within 1.3.", "film's_making": "The film is modelled by 8 cubic, periodic and stoichiometric cells of 171 atoms, with no surface and no hydrogen of their own. A learned potential cooled each from a melt, at 10 K/ps from 1,900 to 700 K, at no pressure. r²SCAN relaxed the cells to zero pressure, though a cube keeps a shear stress of about 1 GPa, and aged them: it put a vacancy (neutral, and +2) or a proton at each O, or a hydride beside each metal atom, relaxed, undid that and relaxed again, and kept any form that was over 0.04 eV lower with no O–O or metal–metal bond. A wider search can still find lower ones. A sputtered or ALD film isn't made so, and its structure may differ.", "known_errors": "Against PySCF's r²SCAN with all electrons in 11 small molecules, the gradients at In, Ga and Zn were on average 10 to 12% too small with the usual potentials, and 2 to 4% with semicore ones, which free the next s and p shells. With either they were about 4% too small at O, and 3% too large at H. In four cells of amorphous InGaZnO₄, semicore potentials raised In's by 10%, Ga's by 9% and Zn's by 4%. No value here is corrected for that. In five defects' cells with the usual potentials, a cutoff of 600 eV or four k-points moved an element's in r²SCAN by under 1% on average. No larger cell was tried, and no second code has repeated a film.", "lab_check": "Against seven measured couplings of Zn, Ga and O in crystalline oxides and hydroxides, r²SCAN's median miss was 20%, which misses our bar of 15%, LAK's 20% and HSE06's 18%. r²SCAN's were 20 to 26% too small at three Ga, 43% at the one Zn, and up to 17% too large at three O. With semicore potentials, which we tried afterwards, its median miss was 18%. We found none at In or H, or in a film.", "series": "Quadrupole couplings: oxygen vacancies in amorphous In–Ga–Zn oxide (In:Ga:Zn = 1:2:1)", "cell": {"name": "cell 5, site 157", "atoms_with_no_defect": "In18 Ga36 Zn18 O99", "side_Å": 13.03, "film's_density_g/cm³": 5.66}, "charge": "0", "metals_about_the_vacant_site_in_the_perfect_film": "In2GaZn", "atoms_within_4_Å_of_the_defect_or_described_below,_by_their_numbers_in_this_cell,_xyz_in_Å": "the vacant site: 0.00 0.00 0.00; Zn 68: -1.02 1.36 0.38; In 2: 0.94 0.31 1.83; In 13: 0.59 -2.00 -0.34; Ga 33: -0.32 0.47 -2.43; O 132: -1.56 1.50 -1.48; O 103: -0.12 -1.35 -2.32; O 166: 1.31 1.30 -2.02; O 147: 1.26 -1.90 1.75; O 165: -2.61 0.68 1.33; O 149: 2.62 -1.49 -0.62; O 154: 2.75 1.05 1.01; In 7: 3.10 0.49 -0.93; O 168: -1.34 -2.94 -0.58; O 145: -0.77 3.33 0.82; O 134: -0.40 -0.49 3.53; O 161: -2.15 -2.07 2.06; O 74: 0.71 2.28 2.75; Ga 19: -2.14 -0.08 2.97; Ga 28: -2.86 -2.45 0.35; O 87: -3.68 -1.12 -0.63", "about_this_form": ["In r²SCAN this form's highest filled level lies 0.3 to 0.7 eV under the conduction edge. "], "nuclei": [{"nucleus": "¹⁷O of atom 132", "is": "the most changed O within 4 Å", "neighbours_(and_how_many_O_each_metal_has)": "Ga at 1.85 Å (4 O), Ga at 1.87 Å (4 O), Zn at 1.94 Å (3 O)", "from_the_defect_Å": 2.62, "in_the_perfect_film": "Ga at 1.83 Å (4 O), Ga at 1.90 Å (5 O), Zn at 1.92 Å (4 O)", "moved_from_there_Å": 0.11, "in_the_perfect_film_in_r²SCAN": {"C_Q_MHz": -4.2, "η": 0.83}, "C_Q_MHz": {"r²SCAN": 4.48, "LAK": -4.2, "HSE06": 4.66}, "η": {"r²SCAN": 0.98, "LAK": 0.98, "HSE06": 0.96}}, {"nucleus": "¹¹⁵In of atom 2", "is": "a metal with a share of the trapped electrons", "neighbours": "O at 2.13, 2.19, 2.23, 2.30 and 2.47 Å; nearest metal Zn at 2.66 Å", "from_the_defect_Å": 2.08, "in_the_perfect_film": "O at 2.09, 2.14, 2.14, 2.18, 2.23 and 2.36 Å; nearest metal Ga at 3.01 Å", "moved_from_there_Å": 0.24, "s_electrons_gained_in_r²SCAN": 0.11, "in_the_perfect_film_in_r²SCAN": {"C_Q_MHz": 238, "η": 0.46}, "C_Q_MHz": {"r²SCAN": -88, "LAK": -93, "HSE06": -100}, "η": {"r²SCAN": 0.5, "LAK": 0.5, "HSE06": 0.43}}, {"nucleus": "⁶⁷Zn of atom 68", "is": "a metal with a share of the trapped electrons", "neighbours": "O at 1.94, 1.97 and 2.04 Å; nearest metal In at 2.66 Å", "from_the_defect_Å": 1.74, "in_the_perfect_film": "O at 1.92, 1.93, 1.96 and 1.99 Å; nearest metal Ga at 2.90 Å", "moved_from_there_Å": 0.27, "s_electrons_gained_in_r²SCAN": 0.05, "in_the_perfect_film_in_r²SCAN": {"C_Q_MHz": 17.3, "η": 0.28}, "C_Q_MHz": {"r²SCAN": -9.6, "LAK": -9.4, "HSE06": -9.6}, "η": {"r²SCAN": 0.91, "LAK": 0.89, "HSE06": 0.96}}], "other_atoms_within_4_Å": {"columns": "the atom (and its neighbours), its distance from the defect in Å, C_Q in MHz in the perfect film in r²SCAN, the same here in r²SCAN, LAK and HSE06, and η here in r²SCAN", "rows": ["In 13 (5 O, was 6 O) 2.11 177 202 195 212 0.77", "Ga 33 (4 O, was 5 O) 2.49 8.9 12.0 11.9 12.5 0.46", "O 103 (InGa2, was InGa2Zn) 2.68 2.36 3.83 3.58 4.00 0.86", "O 166 (InGa2) 2.74 5.72 5.77 5.32 6.05 0.47", "O 147 (In4) 2.87 -2.35 -2.37 -2.28 -2.48 0.47", "O 165 (Ga2Zn) 3.01 6.20 6.07 5.75 6.24 0.51", "O 149 (In3) 3.08 4.59 5.22 4.84 5.45 0.52", "O 154 (In2Zn) 3.11 4.61 4.48 4.10 4.75 0.16", "In 7 (5 O) 3.28 94 -110 -108 -118 0.48", "O 168 (InGa2Zn) 3.28 -2.35 -2.15 -2.01 -2.31 0.68", "O 145 (InZn3) 3.52 -2.43 2.42 2.34 2.45 0.85", "O 134 (In3Ga, was In2Ga) 3.59 2.73 -2.78 -2.67 -2.90 0.55", "O 161 (In2Ga2) 3.63 2.47 2.16 1.95 2.35 0.76", "O 74 (InGaZn2, was InGaZn) 3.64 2.82 1.92 1.82 1.99 0.52", "Ga 19 (5 O) 3.66 16.3 13.1 13.5 13.8 0.91", "Ga 28 (4 O) 3.78 17.0 13.4 13.2 13.9 0.61", "O 87 (Ga2Zn) 3.90 4.95 5.02 4.56 5.24 0.32"]}, "run_times": ["r²SCAN ground state, with core levels and field gradients, in VASP, 2 runs (170 to 171 atoms): 475 to 551 s each on 16 vCPUs (AMD EPYC).", "LAK ground state, with core levels and field gradients, in VASP (170 atoms): 1,114 s on 16 vCPUs (AMD EPYC).", "HSE06 ground state, with core levels and field gradients, in VASP (170 atoms): 3,703 s on 16 vCPUs (AMD EPYC)."]}